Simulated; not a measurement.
{"material": "amorphous TeO₂", "defect": "Cl in place of O", "method": "These results are calculated by density functional theory, in the hybrid HSE06 unless a key names another functional. The film is modelled by 6 periodic cells, with no surface, which were chosen from 8 for a low energy and a wide gap. First the learned potential PET-MAD-S 1.6 quenched them from the melt at about 50 K/ps, with springs to keep hot anions from pairing. r²SCAN then aged each by keeping whichever of over 100 local disturbances lowered it, and r²SCAN+rVV10 relaxed it to zero stress. Plain r²SCAN then relaxed its atoms once more. Each site is a random O atom of a cell. The film only relaxes about the defect, and isn't melted or annealed with it, so an impurity that was there during growth may be bonded otherwise. Our plane-wave PAW DFT code relaxed each charge at fixed volume and spin, first in r²SCAN (500 eV) from distorted starts and from the neighbouring charges' structures, and then in HSE06 (450 eV) from the best of those, at Γ. Spin–orbit coupling and zero-point motion are left out. Charged cells have Kumagai and Oba's correction, and vertical levels that of Gake et al., both in our own code, with the film's dielectric constants from perturbation theory in r²SCAN, at Γ in one to three of its cells.", "known_error": "In our tests, mostly on vacancies, H and main-group guests in oxides and nitrides, a site's thermodynamic level in HSE06 moved by 0.05 eV in VASP at the same structures (root mean square), by 0.2 in a cell four times as large, and by 0.2 with 60% more starts, which moved a mean of six sites by 0.1. Most hardly moved, and a few by 1 eV or more. Those starts moved HSE06's vertical levels by 0.4 eV, and formation energies in both HSE06 and r²SCAN by 0.2, apart from two sites in Si₃N₄. Where we compared them, HSE06's gaps of such cells lay from about 1.5 eV under measured ones (SiO₂ and AlN) to about 1 over (Nb₂O₅), so whether a level near an edge is in a real film's gap isn't settled.", "check_against_measurements": "In HSE06, eleven vertical levels in amorphous oxides were 0.9 eV from measured absorption, photoemission and detrapping energies (root mean square), which misses our bar of 0.6, though an absorption also has the attraction that these leave out. The error in a change was 1.2 eV, against 2.1 for predicting none. HSE06's thermodynamic levels in two silicate glasses failed against redox potentials in melts: under 80% of pairs were in order, and changes were worse than predicting none. A melt compensates each charge and these cells don't, and the errors follow the defect's charge, by about 1 eV for each unit.", "definitions": "A level is the Fermi level at which two relaxed charges are equal in energy, whatever barrier lies between them. A vertical level keeps the atoms of its first charge, and has no attraction between electron and hole. Each method's edges are its own highest filled and lowest empty levels of the same cell with nothing added. They can be tail states, and they and the film's own traps can lie on the miscoordinated atoms that a fast quench leaves. U is the level at which a charge gains an electron less that at which it loses one. It is given only at sites where every carrier is on or beside the defect, so its mean needn't be the difference of the mean levels. A carrier counts as spread if under about half of it lies in a sphere of 15 atoms' volume. So small a cell can't hold a shallow, hydrogen-like state. A state with no unpaired electron is spin-restricted. Each method has its own state of each charge, which is the lowest that it found, except that one with a spread carrier has to be 0.7 eV lower to count, and one with a carrier trapped elsewhere 0.5 eV. Charges that weren't tried can be lower, as the film itself can trap further carriers. A bond is any contact within 0.45 Å of the covalent radii's sum that no third atom bridges at over 80°. Formation energies have the Fermi level at the method's own valence edge, and exchange atoms with Cl₂ molecules and O₂ molecules. They leave out what the glass itself gained, where undoing the defect shows a gain. An atom's spin or share is that in its Voronoi cell.", "charges_tried": ["+1", "0", "−1"], "site": "5 of 6", "place_angstrom": [8.12, 9.42, 5.86], "bonds_of_the_O_that_was_there_in_r2scan": "Te at 1.93, Te at 2.00 Å", "the_host_cells_atoms_by_number_of_bonds_in_r2scan": {"O": {"1": 1, "2": 65, "3": 2}, "Te": {"3": 4, "4": 25, "5": 5}}, "structure_before_relaxing_made_from_the_r2scan_host": {"lattice_angstrom": [[12.574, 0.032, -0.291], [0.032, 11.665, -0.038], [-0.258, -0.028, 11.181]], "positions_angstrom": {"O1": [0.52, 10.68, 10.92], "O2": [9.91, 9.44, 11.04], "O3": [12.0, 6.35, 7.0], "O4": [8.89, 9.52, 8.34], "O5": [4.93, 3.18, 3.25], "O6": [6.46, -0.12, 7.55], "O7": [4.6, 9.56, 8.52], "O8": [0.68, 1.21, 1.85], "O9": [9.01, 0.64, 2.84], "O10": [11.09, 11.69, 1.12], "O11": [9.61, 11.72, 9.86], "O12": [6.36, 7.55, 6.19], "O13": [-0.22, 10.76, 5.29], "O14": [4.66, 12.08, 9.46], "O15": [1.42, 6.63, 9.07], "O16": [10.98, 7.54, 3.97], "O17": [11.36, 1.47, 5.53], "O18": [5.61, 6.87, 1.09], "O19": [7.03, 4.69, 2.58], "O20": [1.68, 0.6, 4.21], "O21": [7.21, 0.38, 4.92], "O22": [4.59, 0.65, 3.87], "O23": [3.28, 0.11, 6.55], "O24": [2.53, 8.53, 4.22], "O25": [6.28, 4.88, 5.24], "O26": [0.02, 3.37, 7.54], "O27": [4.79, 9.3, 2.68], "O28": [5.61, 9.98, 0.07], "O29": [5.69, 5.47, 7.79], "O30": [7.09, 2.93, 7.93], "O31": [1.32, 0.84, 9.11], "O32": [3.72, 7.37, 7.41], "O33": [8.34, 7.42, 3.87], "O34": [7.58, 5.13, 9.59], "O35": [7.89, 8.66, 1.48], "O36": [6.65, 11.11, 2.4], "O37": [5.49, 1.29, 0.87], "O38": [0.52, 7.61, 2.52], "O39": [2.51, 8.98, 1.06], "O40": [3.1, 2.18, 10.62], "O41": [5.11, 4.01, 11.7], "O42": [0.84, 6.34, 4.96], "O43": [9.68, 4.63, 2.77], "O44": [0.65, 10.22, 2.67], "O45": [10.0, 9.7, 2.61], "O46": [5.34, 10.16, 5.55], "O47": [10.81, 9.16, 6.41], "O48": [1.93, 9.74, 8.71], "O49": [10.05, 4.81, 7.82], "O50": [2.04, 5.76, 11.63], "O51": [7.14, 1.06, 10.08], "O52": [2.51, 4.11, 2.59], "O53": [10.71, 2.78, 1.19], "O54": [10.77, 4.08, 5.16], "O55": [1.33, 8.16, 6.81], "O56": [4.98, 7.26, 4.18], "O57": [8.3, 6.22, 0.66], "O58": [10.3, 7.45, 8.75], "O59": [10.53, 5.27, -0.52], "O60": [3.19, 4.52, 9.29], "O61": [9.31, 2.81, 9.74], "O62": [8.18, 2.91, 4.42], "O63": [10.93, 11.56, 7.61], "O64": [2.87, 2.57, 7.71], "O65": [3.0, 2.61, 5.1], "O66": [12.52, 3.76, 3.04], "O67": [0.62, 3.38, 0.46], "Te68": [6.67, 8.85, 4.73], "Te69": [9.38, 10.82, 1.13], "Te70": [9.65, 7.74, 2.56], "Te71": [0.66, 9.06, 1.11], "Te72": [5.09, 2.16, 10.44], "Te73": [8.06, 4.77, 4.2], "Te74": [10.74, 3.15, 3.32], "Te75": [2.0, 1.42, 6.29], "Te76": [3.09, 9.16, 7.18], "Te77": [2.12, -0.57, 10.08], "Te78": [0.92, 4.69, 1.84], "Te79": [2.96, 6.22, 10.08], "Te80": [5.95, 10.69, 9.18], "Te81": [5.45, 0.39, 5.89], "Te82": [9.3, 8.22, 6.93], "Te83": [7.28, 1.23, 3.2], "Te84": [7.06, 7.59, 0.18], "Te85": [10.67, 11.23, 5.78], "Te86": [1.27, 6.26, 6.94], "Te87": [11.96, 1.75, 0.25], "Te88": [10.88, 2.98, 6.72], "Te89": [5.0, 6.13, 6.02], "Te90": [8.67, 4.44, 11.09], "Te91": [3.6, 7.85, 2.86], "Te92": [8.45, 1.45, 8.8], "Te93": [0.02, 11.86, 3.44], "Te94": [11.26, 5.83, 8.82], "Te95": [3.37, 2.03, 3.28], "Te96": [0.31, 8.09, 4.4], "Te97": [7.46, 4.74, 7.73], "Te98": [5.14, 4.82, 2.17], "Te99": [10.5, 10.14, 9.27], "Te100": [1.91, 2.93, 9.31], "Te101": [4.96, 10.93, 1.55], "Cl102": [8.12, 9.42, 5.86]}}, "gap_in_hse06_ev": 3.88, "gap_in_r2scan_ev": 3.06, "levels": [{"charges": "+1/0", "above_valence_edge_in_hse06_ev": 3.06, "below_conduction_edge_in_hse06_ev": 0.81, "above_valence_edge_in_r2scan_ev": 2.53, "notes_on_hse06": ["Here the spin changes on the atoms beside the Cl, and hardly on the Cl itself."]}, {"charges": "0/−1", "above_valence_edge_in_hse06_ev": 2.29, "below_conduction_edge_in_hse06_ev": 1.58, "above_valence_edge_in_r2scan_ev": 1.78, "notes_on_hse06": ["Here the spin changes on the atoms beside the Cl, and hardly on the Cl itself."]}, {"charges": "+1/−1", "above_valence_edge_in_hse06_ev": 2.68, "below_conduction_edge_in_hse06_ev": 1.2, "above_valence_edge_in_r2scan_ev": 2.15}], "vertical_levels": [{"from_charge": "0", "to_charge": "+1", "above_valence_edge_in_hse06_ev": 0.9, "below_conduction_edge_in_hse06_ev": 2.98}, {"from_charge": "0", "to_charge": "−1", "above_valence_edge_in_hse06_ev": 3.51, "below_conduction_edge_in_hse06_ev": 0.36}], "u_by_charge_in_hse06_ev": {"0": -0.77}, "states_in_hse06": [{"charge": "+1", "unpaired_electrons": 0, "lowest_of_the_charges_tried_at_fermi_levels": "below 2.68 eV", "formation_energy_in_hse06_ev": -0.62, "formation_energy_in_r2scan_ev": -0.2, "correction_included_in_hse06_ev": 0.06, "bonds_of_the_added_Cl": "Te at 2.63, Te at 2.72 Å", "unpaired_electrons_tried_in_either_method": [0], "starts": {"HSE06": 1, "r²SCAN": 12}, "largest_force_ev_per_angstrom": 0.027, "relaxed_positions_of_atoms_that_moved_over_0.15_angstrom": {"O1": [0.61, 10.63, 11.08], "O2": [10.09, 9.54, 11.23], "O3": [12.01, 6.15, 6.96], "O4": [9.13, 9.29, 8.59], "O6": [6.19, -0.13, 7.46], "O7": [4.5, 9.58, 8.67], "O8": [0.5, 1.36, 1.93], "O9": [9.06, 0.55, 2.98], "O10": [11.04, 11.79, 1.25], "O11": [9.49, 11.72, 9.97], "O12": [6.27, 7.69, 6.2], "O13": [0.64, 11.02, 6.53], "O15": [1.37, 6.44, 8.98], "O16": [10.93, 7.62, 4.13], "O18": [5.75, 6.9, 1.18], "O20": [1.51, 0.54, 4.12], "O21": [7.1, 0.6, 4.98], "O23": [3.22, 0.0, 6.32], "O24": [2.35, 8.57, 4.01], "O25": [6.24, 5.14, 5.02], "O26": [-0.28, 3.26, 7.87], "O28": [5.82, 10.09, 0.07], "O30": [7.28, 3.0, 7.87], "O31": [1.32, 0.72, 9.27], "O32": [3.63, 7.34, 7.62], "O33": [8.36, 7.04, 3.67], "O34": [7.69, 5.2, 9.52], "O35": [8.03, 8.65, 1.54], "O38": [0.3, 7.65, 2.52], "O43": [9.79, 4.74, 2.89], "O44": [0.57, 10.2, 2.5], "O46": [5.21, 10.19, 5.39], "O47": [11.32, 9.08, 6.93], "O48": [1.89, 9.57, 8.89], "O53": [10.61, 2.9, 1.2], "O54": [10.91, 3.99, 5.2], "O56": [4.77, 7.53, 4.3], "O58": [10.61, 7.23, 8.88], "O62": [8.4, 2.91, 4.24], "O63": [10.76, 11.63, 7.74], "O64": [2.86, 2.33, 7.72], "Te68": [6.23, 8.82, 4.57], "Te69": [9.35, 10.8, 1.33], "Te73": [8.19, 4.91, 4.16], "Te75": [1.84, 1.22, 6.1], "Te76": [3.01, 9.1, 7.34], "Te79": [2.93, 6.11, 9.99], "Te81": [5.27, 0.47, 5.8], "Te82": [9.83, 8.05, 7.26], "Te83": [7.4, 1.36, 3.29], "Te85": [11.37, 11.07, 6.06], "Te87": [11.84, 1.94, 0.23], "Te88": [10.76, 2.82, 6.7], "Te91": [3.5, 7.91, 2.72], "Te93": [-0.11, 11.81, 3.2], "Te94": [11.39, 5.48, 8.78], "Te97": [7.62, 4.8, 7.68], "Te99": [10.56, 10.27, 9.46], "Te100": [1.96, 2.77, 9.26], "Te101": [5.09, 11.05, 1.52], "Cl102": [8.49, 9.76, 5.77]}}, {"charge": "0", "unpaired_electrons": 1, "carriers": "on or beside the defect", "formation_energy_in_hse06_ev": 2.44, "formation_energy_in_r2scan_ev": 2.33, "bonds_of_the_added_Cl": "Te at 2.56, Te at 2.83 Å", "atoms_with_most_spin": [{"atom": "Te82", "spin": 0.6, "from_the_added_atom_angstrom": 2.6, "bonds": "O at 1.96, O at 2.01, O at 2.29, Cl at 2.56 Å"}, {"atom": "O47", "spin": 0.13, "from_the_added_atom_angstrom": 3.1, "bonds": "Te at 2.05, Te at 2.08, Te at 2.29 Å"}], "other_minima": [{"uncorrected_energy_over_this_in_hse06_ev": -0.3, "unpaired_electrons": 1, "carriers": "some trapped elsewhere in the film"}], "unpaired_electrons_tried_in_either_method": [1], "starts": {"HSE06": 2, "r²SCAN": 17}, "largest_force_ev_per_angstrom": 0.025, "relaxed_positions_of_atoms_that_moved_over_0.15_angstrom": {"O1": [0.5, 10.73, 11.09], "O2": [10.67, 9.44, 11.77], "O3": [12.01, 6.12, 6.94], "O4": [9.12, 9.3, 8.7], "O6": [6.15, -0.15, 7.47], "O7": [4.39, 9.6, 8.69], "O8": [0.59, 1.4, 1.93], "O10": [11.1, 11.91, 1.36], "O12": [6.23, 7.71, 6.2], "O13": [0.68, 11.03, 6.46], "O15": [1.35, 6.47, 8.99], "O16": [10.92, 7.59, 4.23], "O18": [5.81, 6.87, 1.13], "O21": [7.14, 0.51, 4.93], "O23": [3.26, 0.08, 6.35], "O24": [2.3, 8.59, 3.98], "O25": [6.21, 5.16, 4.99], "O26": [-0.27, 3.18, 7.85], "O28": [5.71, 10.1, 0.04], "O31": [1.33, 0.74, 9.28], "O32": [3.53, 7.4, 7.57], "O33": [8.33, 7.04, 3.73], "O35": [8.08, 8.64, 1.46], "O38": [0.15, 7.7, 2.51], "O43": [9.79, 4.74, 2.91], "O44": [0.57, 10.21, 2.5], "O45": [9.87, 9.66, 2.98], "O46": [5.16, 10.2, 5.37], "O47": [11.23, 9.42, 7.29], "O48": [1.79, 9.6, 8.93], "O53": [10.64, 2.93, 1.21], "O54": [10.89, 3.96, 5.21], "O56": [4.75, 7.51, 4.29], "O57": [8.51, 6.24, 0.58], "O58": [10.53, 7.17, 8.89], "O59": [10.62, 5.08, -0.59], "O62": [8.37, 2.88, 4.19], "O63": [10.83, 11.8, 7.71], "O64": [2.83, 2.37, 7.7], "Te68": [6.16, 8.8, 4.54], "Te69": [9.54, 10.73, 1.4], "Te70": [9.76, 7.69, 2.69], "Te71": [0.33, 9.01, 0.96], "Te73": [8.17, 4.88, 4.16], "Te75": [1.91, 1.31, 6.08], "Te76": [2.9, 9.15, 7.35], "Te77": [2.1, -0.67, 10.23], "Te81": [5.31, 0.46, 5.81], "Te82": [9.49, 7.93, 7.35], "Te84": [7.23, 7.58, 0.19], "Te85": [11.42, 11.04, 6.01], "Te87": [11.88, 1.94, 0.26], "Te88": [10.74, 2.79, 6.71], "Te91": [3.36, 8.01, 2.56], "Te93": [0.02, 11.85, 3.23], "Te94": [11.38, 5.47, 8.75], "Te98": [5.28, 4.9, 2.18], "Te99": [10.71, 10.35, 9.04], "Cl102": [8.45, 9.76, 5.9]}}, {"charge": "−1", "unpaired_electrons": 0, "carriers": "on or beside the defect", "lowest_of_the_charges_tried_at_fermi_levels": "above 2.68 eV", "formation_energy_in_hse06_ev": 4.74, "formation_energy_in_r2scan_ev": 4.11, "correction_included_in_hse06_ev": 0.02, "bonds_of_the_added_Cl": "Te at 2.61, Te at 2.84 Å", "shortest_new_or_shortened_unbridged_contacts_between_the_films_cations": ["Te82–Te99 at 2.87 Å"], "other_minima": [{"uncorrected_energy_over_this_in_hse06_ev": -0.31, "unpaired_electrons": 0, "carriers": "some trapped elsewhere in the film"}, {"uncorrected_energy_over_this_in_hse06_ev": 0.63, "unpaired_electrons": 2, "carriers": "some trapped elsewhere in the film"}], "unpaired_electrons_tried_in_either_method": [0, 2], "starts": {"HSE06": 3, "r²SCAN": 32}, "largest_force_ev_per_angstrom": 0.032, "relaxed_positions_of_atoms_that_moved_over_0.15_angstrom": {"O1": [0.7, 10.72, 11.04], "O3": [12.09, 6.08, 7.07], "O4": [8.24, 7.13, 8.62], "O6": [6.16, 0.15, 7.45], "O7": [4.52, 9.73, 8.57], "O10": [11.05, 11.69, 0.96], "O11": [9.23, 11.41, 9.74], "O13": [-0.05, 10.78, 5.25], "O20": [1.61, 0.73, 4.19], "O22": [4.45, 0.63, 3.62], "O25": [6.21, 4.98, 5.14], "O26": [-0.05, 3.22, 7.63], "O27": [4.84, 9.4, 2.54], "O28": [5.74, 10.22, -0.07], "O29": [5.87, 5.62, 7.86], "O30": [7.53, 3.22, 7.76], "O32": [3.76, 7.42, 7.6], "O34": [7.59, 4.86, 9.72], "O41": [4.97, 4.1, 11.76], "O46": [5.19, 10.16, 5.45], "O47": [11.22, 9.2, 6.53], "O49": [10.02, 4.88, 8.01], "O51": [7.01, 1.36, 9.95], "O56": [5.04, 7.53, 4.14], "O58": [11.01, 7.32, 9.1], "O59": [10.66, 5.19, -0.46], "Te68": [6.41, 8.82, 4.59], "Te69": [9.4, 10.73, 0.96], "Te80": [5.91, 10.85, 9.15], "Te81": [5.33, 0.4, 5.74], "Te82": [9.75, 7.98, 7.63], "Te84": [7.15, 7.46, 0.14], "Te85": [10.79, 10.89, 5.82], "Te88": [10.89, 2.79, 6.64], "Te89": [5.13, 6.16, 6.21], "Te90": [8.8, 4.35, 11.15], "Te91": [3.6, 7.97, 2.71], "Te92": [8.33, 1.74, 8.66], "Te94": [11.51, 5.51, 8.95], "Te97": [7.86, 5.25, 7.88], "Te101": [5.0, 11.11, 1.44], "Cl102": [8.12, 9.77, 6.65]}}]}